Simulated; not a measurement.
{"formula": "Ti5Au6Zn", "space_group": "Immm", "property": "relaxed structure and formation energy", "method": {"name": "r²SCAN", "program": "our DFT code", "known_error": "On alloys and other crystals with few anions or none in our tests, it missed measured formation enthalpies by 0.05 eV per atom and volumes by 1.5% on average. Its competing phases and elements may have used any of our builds. Put on one zero, their energies agreed within 0.13 meV per atom in nine of ten, but about one magnetic run in fifty ended in another state."}, "notes": ["A learned potential took the relaxation's first steps, and DFT finished it. No distortion of lower symmetry was looked for, except any that an order of spins or orbitals brings, so the crystal may be unstable against one.", "The values with spin–orbit coupling rest on a further run, with no atom moved and the spins started along c. All the others leave it out. In our tests on six compounds, our DFT code and VASP differed by 0.01 eV per atom on average in the coupling's effect on the formation energy.", "The hull is built from a list of measured and predicted phases of these elements, in the same method. Most of those were relaxed by a learned potential and then loosely by DFT, which in a few left the potential's cell as it was.", "In our tests the cohesive energies of 22 transition metals missed by 0.4 eV per atom on average, and a compound carries its elements' errors in proportion.", "The states at the Fermi level are averaged over about 0.1 eV.", "A label such as Ti1 counts that element's sites, in the structure's order.", "The formation energy is relative to ω-Ti (lower in r²SCAN than its usual form), fcc Au and hcp Zn.", "Our list of phases has no other structure of this formula, so none was compared.", "r²SCAN can give a metal moments that are too large, or that the real one lacks, and can choose the wrong order."], "caution": "Some of these results are doubtful; see the notes after them.", "values": {"formation_energy_eV_per_atom": -0.399, "energy_above_hull_meV_per_atom": 63, "cohesive_energy_eV_per_atom": 4.18, "band_gap_eV": 0.0, "states_at_fermi_level_per_eV_per_atom": 0.67, "unenhanced_sommerfeld_coefficient_mJ_per_K2_per_mol_of_atoms": 1.58, "density_g_per_cm3": 12.22, "volume_Å3_per_atom": 16.83, "magnetic_order": "ferromagnetic", "kind_of_order_is_decided_in_this_method": false, "net_moment_μB_per_formula_unit": 5.49, "formation_energy_with_spin_orbit_eV_per_atom": -0.431, "band_gap_with_spin_orbit_eV": 0.0, "states_at_fermi_level_with_spin_orbit_per_eV_per_atom": 0.69, "dimensions_of_bonding": 3, "is_polar": false, "nearest_neighbours_Å": {"Au–Zn": 2.65, "Ti–Au": 2.74}, "neighbours": {"Ti1": "8 Au (4 at 2.84 and 4 at 2.95 Å) and 4 Ti at 3.00 Å [cuboctahedron]", "Ti2": "8 Au (2 at 2.74, 4 at 2.75 and 2 at 2.88 Å) and 2 Ti at 3.04 Å", "Ti3": "8 Au (2 at 2.80, 2 at 2.86 and 4 at 2.92 Å) and 4 Ti (2 at 3.00 and 2 at 3.04 Å) [cuboctahedron]", "Au1": "2 Zn at 2.71 Å, 6 Ti (2 at 2.80, 2 at 2.88 and 2 at 2.95 Å) and 5 Au (4 at 3.07 and 1 at 3.10 Å)", "Au2": "1 Zn at 2.65 Å, 7 Ti at 2.74 to 2.92 Å and 5 Au (2 at 3.07, 1 at 3.19 and 2 at 3.20 Å)", "Zn": "8 Au (4 at 2.65 and 4 at 2.71 Å) [cube]"}, "shortest_distances_of_other_pairs_Å": {"Ti–Zn": 3.28}, "lowest_mixture_of_other_formulas": [{"formula": "TiAu", "space_group": "Pmma", "share_of_atoms": 0.5, "formation_energy_eV_per_atom": -0.478, "structure_is_from": "the Materials Project"}, {"formula": "TiAuZn", "space_group": "P6_3/mmc", "share_of_atoms": 0.25, "formation_energy_eV_per_atom": -0.401, "structure_is_by_analogy": true}, {"formula": "TiAu2", "space_group": "Cmcm", "share_of_atoms": 0.25, "formation_energy_eV_per_atom": -0.489, "structure_is_from": "our own calculations"}], "energy_above_that_mixture_meV_per_atom": 63}, "structure": {"cell": {"a": 4.44, "b": 6.984, "c": 13.024}, "sites": [["Ti", "2a", 0, 0, 0], ["Ti", "4i", 0, 0, 0.3141], ["Ti", "4j", 0.5, 0, 0.1549], ["Au", "4h", 0, 0.2222, 0.5], ["Au", "8l", 0, 0.2718, 0.1626], ["Zn", "2d", 0.5, 0, 0.5]], "relaxed_in": "r²SCAN", "before_relaxation": {"source": "a calculated one from the Alexandria database", "space_group": "Immm", "cell": {"a": 4.291, "b": 7.438, "c": 12.902}, "sites": [["Ti", "2a", 0, 0, 0], ["Ti", "4i", 0, 0, 0.3239], ["Ti", "4j", 0.5, 0, 0.1607], ["Au", "4h", 0, 0.237, 0.5], ["Au", "8l", 0, 0.2547, 0.1665], ["Zn", "2d", 0.5, 0, 0.5]]}}, "notes_on_the_results": {"notes": ["The magnetic order is undecided, since the lowest states are too close to rank with confidence."]}, "run_times": {"relaxation_and_ground_state": ["The learned potential PET-MAD, first guess at the structure, which DFT may not use (12 atoms): 14 s on 4 vCPUs (AMD EPYC).", "Our DFT code, r²SCAN single point, 2 runs (12 atoms): 10 s (48 k-points, spin-polarised) and 24 s (243 k-points, light settings) on 4 vCPUs.", "Our DFT code, r²SCAN single point, 29 runs (spin-polarised): from 5 s (12 atoms, 243 k-points, light settings) to 2.6 min (24 atoms, 150 k-points, light settings) on 16 vCPUs, summing to 24 min.", "Our DFT code, r²SCAN relaxation, 2 runs (spin-polarised): 63 s (12 atoms, 192 k-points, 8 steps) and 63 s (24 atoms, 120 k-points, 5 steps) on 16 vCPUs (Intel Xeon).", "Our DFT code, r²SCAN single point with band energies (12 atoms, 480 k-points, bands at 193 k-points, spin-polarised): 70 s on 16 vCPUs (Intel Xeon).", "Our DFT code, r²SCAN single point with density of states (12 atoms, 135 k-points, 1,080-point k-mesh for the density of states, spin-polarised): 29 s on 16 vCPUs (Intel Xeon).", "Our DFT code, r²SCAN+SOC single point with density of states (12 atoms, 135 k-points, 1,080-point k-mesh for the density of states): 40 s on 16 vCPUs (AMD EPYC).", "Together these used 7.6 vCPU-hours."]}}